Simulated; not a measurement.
{"title": "Selective deposition: binding and first reactions of HfCp(OMe)₃ [(cyclopentadienyl)trimethoxohafnium] on a disordered RuO₂ layer on Ru(0001), with 3.8 OH per nm² (a model of ruthenium's native oxide)", "notation": "A star marks what is bound to the surface. Cp is cyclopentadienyl and OMe is methoxo.", "series": [{"series": "Selective deposition: HfCp(OMe)₃ [(cyclopentadienyl)trimethoxohafnium] on each surface", "what_changes": "the surface"}, {"series": "Selective deposition: each precursor on a disordered RuO₂ layer on Ru(0001), with 3.8 OH per nm² (a model of ruthenium's native oxide)", "what_changes": "the precursor"}], "method": {"slab": "The slab has 3 atomic layers of the metal, of which the lowest is held at the bulk's places, under 16 formula units of RuO₂ that a learned potential cooled from 1400 K. r²SCAN+rVV10 chose the places of three split water molecules, and then relaxed shaken forms and the potential's annealed ones, until 60 further shakes gained under 0.02 eV. For this record DFT relaxed all but the 25 held atoms of the slab's 132 (Ru₉₁H₆O₃₅), in a periodic cell of 13.49 by 13.49 Å at 120° (1.57 nm²) that is 30 Å high.", "dft": "Plane-wave PAW DFT, with a cutoff of 540 eV (around which the plane waves fade out), the single k-point (0.25, 0.25), Gaussian smearing of 0.2 eV and a dipole correction. Each gas is one molecule in a box, at the same cutoff. Structures were converged on r²SCAN+rVV10's own forces, to 0.03 eV/Å unless a doubt says otherwise, by our optimiser, in which a learned potential only chooses the next point. Each energy is then a single point with a search for lower electronic states, magnetic ones included. The values in optB88-vdW, rev-vdW-DF2 and RPBE are such single points on r²SCAN+rVV10's structures, and not those methods' own minima or saddles. RPBE has no dispersion term, so can put a state that dispersion binds, as it does a large adsorbed molecule, far too high.", "search_for_poses": "Poses of the whole molecule were proposed by the learned potential PET-MAD-S 1.6.0, the learned potential PET-OMat-S 1.0.0 and another learned potential, from 320 starts and by brief heating. DFT relaxed 7 of the lowest. The bound state is the lowest that stayed whole, of those and of the reactions' own starts, and a lower one may exist.", "search_for_reactions": "The sorts of reaction were chosen by rule, from the molecule's groups and the face's sites. Each was searched with the potential PET-MAD (PET-MAD-S 1.6, learned from r²SCAN without spin), with D3(BJ) added, from many docked starts at a few sites of each kind and from the lowest poses, by climbing from half-made bonds and by driving them. DFT followed the likeliest paths of the likeliest sorts, going by their tops and by how firmly their products are held. A product is its own path's, and a lower one may lie at another site. A saddle has a negative curvature in DFT, and was followed down on both sides. No barrier was searched for between the gas, the bound state and a path's own start. A lower path, or another reaction altogether, may exist.", "warnings": "The optimiser's points go through the program's interface for dynamics, which can warn of a trajectory's energy whenever the search jumps to an unrelated structure. A real change of electronic state at a given structure shows against its single point, and is then listed as a doubt.", "states": "All of these are r²SCAN+rVV10's, unless a key names another method. An atom's number is its place in the cell, and a bonded neighbour is any atom within about 1.3 times the sum of the covalent radii, which at a saddle can be a mere contact. Energies count from the surface before the step, with any arriving gas far away. An imaginary wavenumber is from DFT's curvature along a direction that the optimiser's model gave, so its size is a lower limit. Atoms' moments are Hirshfeld's. Where a molecule has no bound empty level, its LUMO is a state of its box. The dipole is the whole cell's, and is positive where its positive end is on top. Lists of vibrations hold the other atoms still, and so can give a smaller imaginary one. Positions are those of the molecule and the atoms that hold it, with the vacuum along +z."}, "known_errors": ["This method's transition states missed our check against measurements: r²SCAN+rVV10 put 18 of 19, mostly of small molecules on silicon and metals, lower against the gas than experiments do, and was off by 0.38 eV on average (76% of their mean size, or 3.7 decades in a rate at 250 °C), and rev-vdW-DF2 by 0.30 eV (59%). A second check judged r²SCAN+rVV10's mean errors by pass marks that we fixed beforehand. Its measurements are mostly of small molecules, and its desorptions mostly of weakly bound ones, near 200 K. The 55 free-energy barriers to desorption from metals were 22% off, mostly too high, which passes, but is no better than guessing one value for all (rev-vdW-DF2 was 30% off, mostly too low, and misses). Without Au and Ag r²SCAN+rVV10's error is 32%, which would miss. The 31 on bare oxides and graphite were 18% off, which passes (rev-vdW-DF2 was 29% off, and misses). The 20 prefactors of desorption were 1.5 decades off, mostly too high, which only just passes, but is no better than guessing one value for all. The 16 free-energy barriers to a first reaction on metals were 26% off, mostly too low, which misses (rev-vdW-DF2 was 26% off, mostly too low, and misses). The 14 free-energy barriers to a layer's decomposition on metals were 51% off, mostly too high, which misses, and is no better than guessing one value for all (rev-vdW-DF2 was 50% off, and misses). The worst was four times too high, in a perfect layer that left its fragments no free site, and 3 more layers gave no value. The 10 chances that a precursor reacts at a collision were 4.2 decades off, too high in 8, which misses, and is no better than guessing one value for all (rev-vdW-DF2 was 4.0 decades off, too high in 8, and misses). About half of those references are our estimates from the dose that saturates a face, whereas the calculation is for its best site. The 12 chances that H₂ or CH₄ reacts at a collision with a metal were 1.6 decades off, too high in 12, which passes (rev-vdW-DF2 was 1.0 decades off, too high in 10, and passes). The 43 full layers' densities were 27% off, which misses. On metals the outcome was right for 42 of 43 molecules that react on heating, and 18 of 27 that leave whole, which misses. Another 5 of its slowest cases hadn't ended. No rate was checked for a precursor of Mo, Ru or Hf, on a native oxide, or for any precursor on a layer.", "In r²SCAN+rVV10, 39 bound states moved by 0.02 eV on average (1% of the binding), and by 0.2 eV at most. The tops of 34 fastest reactions moved by 0.11 eV (11% of the barrier): four were lower by 0.1 to 0.5 eV, and three were higher, the worst by 0.8 and 1.2 eV. Once a slower reaction's top fell by 0.5 eV, which made it the fastest. Both searches share their potentials and their rules for sites, so they can miss the same path.", "Outside the rates, energies are electronic ones, extrapolated to no smearing, with no zero-point, thermal or entropy terms and no spin–orbit coupling. They hold for this slab and coverage, and the slab's size wasn't varied for this case.", "The face is one ideal slab, without steps, defects or impurities other than any that its description names, and it carries one such molecule in each cell.", "These are calculated steps on ideal slabs, and no forecast of whether or where a film grows, even where the methods agree. A rule that we built on such steps called 22 of 50 published cases of selective deposition rightly (44%), where always saying “no selectivity” gets 25."], "doubts": ["Some of these results are doubtful; see the notes after them."], "binding": {"value": {"quantity": "adsorption energy, which is negative where it binds. With its sign turned it's the barrier to desorption, if none lies in the way of adsorption", "eV": {"r²SCAN+rVV10": -2.64, "optB88-vdW": -2.33, "rev-vdW-DF2": -1.98, "RPBE": 0.49}, "agreement": "The slab's 3 methods with dispersion agree on the sign, and span 0.66 eV, or 25% of r²SCAN+rVV10's value. RPBE, without dispersion, has the opposite sign to r²SCAN+rVV10."}, "relaxed_poses_above_the_lowest_in_r²SCAN+rVV10_eV": "0.00, 0.05, 0.12, 0.33, 0.90, 1.10 (it reacted), 1.12 (it reacted). These are the relaxations' own energies, before any search for a lower magnetic state.", "held_by": "2 bonds between its Hf and the face's O and 2 bonds between its O and the face's Ru", "shortest_distances_Å": {"its Hf to the face's O": 2.17, "its O to the face's Ru": 1.98}, "its_most_stretched_bond": "Hf–O, by 13%", "states": {"the surface alone": {"bonded_neighbours_Å": {"O81": "H129 0.98, Ru91 2.02, Ru121 2.07", "O111": "Ru118 1.87, Ru91 1.87"}, "bader_charges_e": {"O81": -1.04, "O111": -0.8}, "moments_muB": {"cell": -3.83, "O81": -0.02, "O111": 0.0}, "work_function_eV": 5.54, "cell's_moment_by_method_muB": {"r²SCAN+rVV10": 3.8, "rev-vdW-DF2": 0.0, "optB88-vdW": 0.0, "RPBE": 0.4}, "dipole_e_Å": -0.24}, "the free molecule": {"bonded_neighbours_Å": {"Hf133": "O155 1.92, O150 1.92, O145 1.93, C137 2.51, C136 2.52, C138 2.52, C135 2.52, C134 2.52"}, "bader_charges_e": {"Hf133": 2.53}, "homo_lumo_gap_eV": {"r²SCAN+rVV10": 5.6}}, "the bound molecule": {"bonded_neighbours_Å": {"O81": "H129 0.98, Ru91 2.10, Hf133 2.20", "O111": "Ru118 1.93, Ru91 1.96, Hf133 2.17", "Hf133": "O155 1.96, O145 2.17, O111 2.17, O150 2.18, O81 2.20, C138 2.52, C134 2.53, C136 2.53, C137 2.54, C135 2.55"}, "bader_charges_e": {"O81": -1.16, "O111": -1.02, "Hf133": 2.56, "sum over the atoms from the gas": 0.42}, "moments_muB": {"cell": -6.2, "O81": -0.03, "O111": -0.12, "Hf133": -0.01}, "work_function_eV": 4.86, "dipole_e_Å": 0.36}}, "vibrations": {"method": "r²SCAN+rVV10, harmonic, with imaginary wavenumbers written as negative", "moving_atoms": "C8H15HfO5", "zero_point_energy_less_the_reactants_eV": 0.11, "wavenumbers_per_cm": [3403, 3246, 3234, 3222, 3215, 3206, 3103, 3095, 3078, 3076, 3048, 3003, 3002, 2996, 2728, 1495, 1476, 1474, 1473, 1472, 1468, 1466, 1455, 1450, 1444, 1415, 1393, 1392, 1288, 1185, 1185, 1180, 1166, 1156, 1153, 1152, 1148, 1088, 1086, 1063, 1046, 1042, 1034, 1022, 924, 908, 863, 861, 835, 825, 812, 806, 628, 626, 613, 540, 518, 476, 463, 446, 422, 371, 340, 323, 309, 273, 271, 262, 258, 249, 238, 233, 219, 206, 192, 180, 145, 134, 122, 111, 109, 101, 80, 59, 51, 43, 42]}, "positions_Å": "O81 8.09 1.16 15.16; Ru91 9.15 2.52 13.95; O111 10.40 1.04 14.25; Ru118 12.09 1.94 14.05; H129 7.89 0.34 14.66; Hf133 9.92 1.02 16.37; C134 10.14 1.96 18.71; C135 8.76 2.04 18.41; C136 8.27 0.72 18.27; C137 9.33 -0.18 18.54; C138 10.49 0.58 18.79; H139 10.80 2.80 18.86; H140 8.20 2.94 18.24; H141 7.26 0.45 18.00; H142 9.28 -1.25 18.48; H143 11.47 0.19 19.00; C144 9.93 4.32 16.18; O145 9.40 3.05 15.83; H146 9.90 4.41 17.26; H147 9.32 5.11 15.73; H148 10.97 4.43 15.84; C149 13.06 1.97 16.85; O150 11.85 1.98 16.10; H151 13.64 2.87 16.61; H152 12.81 1.98 17.91; H153 13.66 1.09 16.62; C154 10.37 -1.95 15.19; O155 10.38 -0.86 16.04; H156 11.35 -2.43 15.13; H157 10.11 -1.65 14.14; H158 9.65 -2.70 15.52"}, "notes_on_the_binding": ["In optB88-vdW the atoms' moments differ much from r²SCAN+rVV10's in the surface alone and the bound molecule.", "In rev-vdW-DF2 the atoms' moments differ much from r²SCAN+rVV10's in the surface alone and the bound molecule.", "In RPBE the atoms' moments differ much from r²SCAN+rVV10's in the surface alone and the bound molecule."], "reactions": [{"sort": "exchange of its OMe with the face's O–H", "equation": "O–H* + HfCp(OMe)₃ → O–Hf(C₅H₅)(OMe)₂* + MeOH (path 1 of 2)", "reacting_bonds": {"where_the_path's_search_began": "at an O atom bonded to two Ru, with the proton of a neighbour, an OH bonded to two Ru", "bonds_to_form": ["H131–O155", "Hf133–O111"], "bonds_to_break": ["O130–H131"], "bonds_free_to_break_or_stay": ["Hf133–O155"]}, "outcome": "One saddle was found on the path.", "doubts": ["Some of these results are doubtful; see the notes after them."], "values": [{"quantity": "barrier, from the bound molecule to the highest saddle", "eV": {"r²SCAN+rVV10": 0.16, "optB88-vdW": 0.21, "rev-vdW-DF2": 0.17, "RPBE": 0.22}, "agreement": "The slab's 3 methods with dispersion span 0.05 eV, or 31% of r²SCAN+rVV10's value."}, {"quantity": "energy of the highest saddle, from the reactants apart", "eV": {"r²SCAN+rVV10": -2.49, "optB88-vdW": -2.13, "rev-vdW-DF2": -1.81}}, {"quantity": "reaction energy with all the products on the surface, from the reactants apart"}, {"quantity": "reaction energy with the by-product in the gas, from the reactants apart", "eV": {"r²SCAN+rVV10": -1.16, "optB88-vdW": -0.93, "rev-vdW-DF2": -0.67, "RPBE": 0.9}, "agreement": "The slab's 3 methods with dispersion agree on the sign, and span 0.49 eV, or 42% of r²SCAN+rVV10's value. RPBE, without dispersion, has the opposite sign to r²SCAN+rVV10."}, {"quantity": "desorption energy of the by-product, which includes the surface's relaxation afterwards, with no barrier searched for"}], "notes": ["In the potential, 2 of the 32 paths that were found reached the product with no saddle.", "In optB88-vdW the atoms' moments differ much from r²SCAN+rVV10's in the surface before the step, the path's start, the saddle, the path's end and the surface after the step.", "In rev-vdW-DF2 the atoms' moments differ much from r²SCAN+rVV10's in the surface before the step, the path's start, the saddle, the path's end and the surface after the step.", "In RPBE the atoms' moments differ much from r²SCAN+rVV10's in the surface before the step, the path's start, the saddle, the path's end and the surface after the step."], "states": [{"state": "the path's start", "is": "a minimum", "energy_eV": -2.64, "lengths_Å": {"H131–O155": 2.33, "Hf133–O111": 2.17, "O130–H131": 0.97, "Hf133–O155": 1.97}, "bonded_neighbours_Å": {"O111": "Ru118 1.92, Ru91 1.96, Hf133 2.17", "O130": "H131 0.97, Ru118 2.03, Ru94 2.12", "H131": "O130 0.97", "Hf133": "O155 1.97, O145 2.17, O111 2.17, O150 2.18, O81 2.20, C138 2.52, C134 2.53, C136 2.53, C137 2.54, C135 2.55", "O155": "C154 1.38, Hf133 1.97"}, "bader_charges_e": {"O111": -1.02, "O130": -1.06, "H131": 0.59, "Hf133": 2.57, "O155": -1.24, "sum over the atoms from the gas": 0.42}, "moments_muB": {"cell": -6.49, "O111": -0.12, "O130": -0.03, "H131": 0.0, "Hf133": -0.01, "O155": -0.01}, "work_function_eV": 4.85, "dipole_e_Å": 0.37, "other_bonds_since_the_reactants": "O81–Hf133, Ru91–O145, O108–Ru121 and Ru118–O150 formed, and O81–Ru121 and O87–Ru121 parted"}, {"state": "the saddle", "is": "a saddle", "energy_eV": -2.49, "lengths_Å": {"H131–O155": 1.2, "Hf133–O111": 2.1, "O130–H131": 1.21, "Hf133–O155": 2.14}, "angles_deg": {"O130–H131–O155": 173, "Hf133–O155–H131": 107, "O155–Hf133–O111": 75}, "imaginary_wavenumber_per_cm": 655, "bonded_neighbours_Å": {"O111": "Ru118 1.94, Ru91 1.97, Hf133 2.10", "O130": "H131 1.21, Ru118 1.94, Ru94 2.05", "H131": "O155 1.20, O130 1.21", "Hf133": "O111 2.10, O145 2.13, O155 2.14, O150 2.16, O81 2.18, C137 2.51, C136 2.52, C138 2.52, C134 2.53, C135 2.53", "O155": "H131 1.20, C154 1.42, Hf133 2.14"}, "bader_charges_e": {"O111": -1.03, "H131": 0.63, "Hf133": 2.56, "O155": -1.22}, "moments_muB": {"cell": -6.69, "O111": -0.1, "O130": -0.08, "H131": 0.0, "Hf133": -0.01, "O155": -0.01}, "work_function_eV": 4.62, "dipole_e_Å": 0.57, "other_bonds_since_the_reactants": "O81–Hf133, Ru91–O145, O108–Ru121 and Ru118–O150 formed, and O81–Ru121 and O87–Ru121 parted"}, {"state": "the path's end", "is": "a minimum", "energy_eV": -2.52, "lengths_Å": {"H131–O155": 1.04, "Hf133–O111": 2.08, "O130–H131": 1.46, "Hf133–O155": 2.21}, "bonded_neighbours_Å": {"O111": "Ru118 1.95, Ru91 1.98, Hf133 2.08", "O130": "Ru118 1.90, Ru94 2.01", "H131": "O155 1.04", "Hf133": "O111 2.08, O145 2.10, O150 2.16, O81 2.16, O155 2.21, C137 2.50, C138 2.52, C136 2.52, C134 2.53, C135 2.54", "O155": "H131 1.04, C154 1.44, Hf133 2.21"}, "bader_charges_e": {"O111": -1.05, "O130": -0.92, "H131": 0.64, "Hf133": 2.56, "O155": -1.22}, "moments_muB": {"cell": -6.54, "O111": -0.09, "O130": -0.1, "H131": 0.0, "Hf133": -0.01, "O155": -0.01}, "work_function_eV": 4.51, "dipole_e_Å": 0.66, "other_bonds_since_the_reactants": "O81–Hf133, Ru91–O145, O108–Ru121 and Ru118–O150 formed, and O81–Ru121 and O87–Ru121 parted"}, {"state": "the surface after the step", "is": "a minimum", "lengths_Å": {"Hf133–O111": 1.98}, "bonded_neighbours_Å": {"O111": "Hf133 1.98, Ru118 2.00, Ru91 2.07", "O130": "Ru118 1.86, Ru94 1.94", "Hf133": "O111 1.98, O145 2.07, O81 2.13, O150 2.15, C135 2.49, C134 2.49, C136 2.50, C138 2.51, C137 2.52"}, "bader_charges_e": {"O111": -1.06, "O130": -0.8, "Hf133": 2.49}, "moments_muB": {"cell": -6.11, "O111": -0.04, "O130": -0.09, "Hf133": -0.02}, "work_function_eV": 4.44, "cell's_moment_by_method_muB": {"r²SCAN+rVV10": 6.1, "rev-vdW-DF2": 0.6, "RPBE": 1.9}, "dipole_e_Å": 0.73, "other_bonds_since_the_reactants": "O81–Hf133, Ru91–O145, O108–Ru121 and Ru118–O150 formed, and O81–Ru121 parted"}, {"state": "the leaving gas", "is": "a molecule of CH₄O", "lengths_Å": {"H131–O155": 0.96}, "bonded_neighbours_Å": {"H131": "O155 0.96", "O155": "H131 0.96, C154 1.42"}, "bader_charges_e": {"H131": 0.56, "O155": -1.11}, "homo_lumo_gap_eV": {"r²SCAN+rVV10": 6.43}}], "vibrations_at_its_top": {"method": "r²SCAN+rVV10, harmonic, with imaginary wavenumbers written as negative", "moving_atoms": "C8H16HfO6", "zero_point_energy_less_the_reactants_eV": 0.01, "wavenumbers_per_cm": [3268, 3240, 3230, 3226, 3215, 3206, 3101, 3100, 3087, 3080, 3077, 3055, 3001, 3001, 2952, 1621, 1493, 1476, 1475, 1471, 1471, 1467, 1466, 1459, 1456, 1451, 1447, 1393, 1390, 1286, 1226, 1184, 1182, 1177, 1167, 1156, 1156, 1150, 1088, 1083, 1067, 1043, 1039, 1038, 1034, 1029, 926, 913, 864, 861, 844, 833, 822, 817, 690, 628, 625, 625, 575, 534, 496, 483, 472, 448, 426, 386, 361, 355, 336, 312, 291, 278, 275, 267, 258, 249, 210, 198, 189, 172, 162, 140, 134, 115, 110, 104, 89, 83, 81, 61, 42, 38, -669]}, "positions_Å": {"the surface after the step": "Ru91 9.19 2.52 13.93; Ru94 13.32 -0.27 12.37; O111 10.41 0.86 14.09; Ru118 12.13 1.88 14.02; O130 13.00 0.25 14.22; Hf133 9.92 0.94 16.01; C134 10.52 -0.33 18.06; C135 9.13 -0.50 17.87; C136 8.94 -1.25 16.68; C137 10.21 -1.56 16.15; C138 11.19 -0.98 16.99; H139 10.99 0.19 18.88; H140 8.34 -0.12 18.51; H141 7.99 -1.53 16.25; H142 10.42 -2.11 15.24; H143 12.26 -1.02 16.83; C144 9.85 4.20 16.36; O145 9.36 2.93 15.96; H146 9.20 4.98 15.96; H147 10.87 4.36 16.00; H148 9.84 4.25 17.45; C149 13.04 1.77 16.83; O150 11.85 1.91 16.06; H151 13.64 2.68 16.72; H152 12.78 1.63 17.88; H153 13.63 0.92 16.47"}, "notes_on_the_results": {"doubts": ["By the path's start, O87–Ru121 parted too. The energies include that."]}}, {"sort": "exchange of its OMe with the face's O–H", "equation": "O–H* + HfCp(OMe)₃ → O–Hf(C₅H₅)(OMe)₂* + MeOH (path 2 of 2)", "reacting_bonds": {"where_the_path's_search_began": "at an O atom bonded to two Ru, with the proton of a neighbour, an OH bonded to two Ru", "bonds_to_form": ["H126–O155", "Hf133–O116"], "bonds_to_break": ["O123–H126"], "bonds_free_to_break_or_stay": ["Hf133–O155"]}, "outcome": "No barrier was found along this path. DFT followed it downhill to the reacted state. It starts 0.03 eV above the reactants apart, with the gas's nearest atom 3.6 Å from one of the surface's. The product has a lower form, which a learned potential found and DFT relaxed, and the way to it wasn't calculated.", "doubts": ["Some of these results are doubtful; see the notes after them."], "values": [{"quantity": "reaction energy with all the products on the surface, from the reactants apart"}, {"quantity": "reaction energy with the by-product in the gas, from the reactants apart", "eV": {"r²SCAN+rVV10": -0.74, "optB88-vdW": -0.71, "rev-vdW-DF2": -0.43, "RPBE": 0.55}, "agreement": "The slab's 3 methods with dispersion agree on the sign, and span 0.31 eV, or 42% of r²SCAN+rVV10's value. RPBE, without dispersion, has the opposite sign to r²SCAN+rVV10."}, {"quantity": "the same, with the product in its settled form", "eV": {"r²SCAN+rVV10": -1.23, "optB88-vdW": -1.13, "rev-vdW-DF2": -0.86, "RPBE": 0.2}, "agreement": "The slab's 3 methods with dispersion agree on the sign, and span 0.37 eV, or 30% of r²SCAN+rVV10's value. RPBE, without dispersion, has the opposite sign to r²SCAN+rVV10."}, {"quantity": "desorption energy of the by-product, which includes the surface's relaxation afterwards, with no barrier searched for"}], "notes": ["In optB88-vdW the atoms' moments differ much from r²SCAN+rVV10's in the surface before the step, the path's end, the surface after the step and the settled product.", "In rev-vdW-DF2 the atoms' moments differ much from r²SCAN+rVV10's in the surface before the step, the path's end, the surface after the step and the settled product.", "In RPBE the atoms' moments differ much from r²SCAN+rVV10's in the surface before the step, the path's end, the surface after the step and the settled product."], "states": [{"state": "the path's end", "is": "a minimum", "energy_eV": -1.71, "lengths_Å": {"H126–O155": 1.01, "Hf133–O116": 2.11, "O123–H126": 1.56, "Hf133–O155": 2.37}, "bonded_neighbours_Å": {"O116": "Ru100 1.99, Ru103 2.03, Hf133 2.11", "O123": "Ru106 1.92, Ru100 1.94", "H126": "O155 1.01", "Hf133": "O145 1.93, O150 1.94, O116 2.11, O155 2.37, C134 2.48, C138 2.49, C135 2.54, C137 2.55, C136 2.58", "O155": "H126 1.01, C154 1.43, Hf133 2.37"}, "bader_charges_e": {"O116": -1.08, "O123": -0.92, "H126": 0.64, "Hf133": 2.54, "O155": -1.21}, "moments_muB": {"cell": -4.09, "O116": -0.03, "O123": -0.06, "H126": 0.0, "Hf133": 0.0, "O155": 0.0}, "work_function_eV": 5.07, "dipole_e_Å": 0.18}, {"state": "the surface after the step", "is": "a minimum", "lengths_Å": {"Hf133–O116": 2.05}, "bonded_neighbours_Å": {"O116": "Ru100 2.00, Ru103 2.04, Hf133 2.05", "O123": "Ru106 1.83, Ru100 1.95", "Hf133": "O150 1.90, O145 1.91, O116 2.05, C138 2.48, C134 2.49, C137 2.51, C135 2.55, C136 2.56"}, "bader_charges_e": {"O123": -0.81, "Hf133": 2.52}, "moments_muB": {"cell": -0.37, "O116": -0.01, "O123": 0.26, "Hf133": 0.0}, "work_function_eV": 4.96, "cell's_moment_by_method_muB": {"r²SCAN+rVV10": 0.4, "rev-vdW-DF2": 0.3, "optB88-vdW": 0.3, "RPBE": 0.4}, "dipole_e_Å": 0.27}, {"state": "the settled product", "bonded_neighbours_Å": {"O116": "Ru103 1.99, Ru100 2.00, Hf133 2.24", "O123": "Ru106 1.84, Ru100 1.94", "Hf133": "O150 1.94, O145 1.94, O124 2.18, O116 2.24, O108 2.72, C136 2.48, C137 2.51, C135 2.52, C138 2.57, C134 2.57"}, "bader_charges_e": {"O116": -1.0, "O123": -0.82, "Hf133": 2.56}, "moments_muB": {"cell": 1.83, "O116": 0.01, "O123": 0.24, "Hf133": 0.0}, "work_function_eV": 5.46, "dipole_e_Å": -0.17}], "notes_on_the_results": {"doubts": ["Its rate has the by-product leave before the product takes its settled form, which has more bonds to the face. If the two go together, the reaction may last more readily than its rate says, by up to 4.0 decades in r²SCAN+rVV10 at 250 °C.", "The single point of the settled product has a force of 0.15 eV/Å, where the run that made its structure had 0.02."]}}, {"sort": "scission of its Hf–C₅H₅ bond", "equation": "HfCp(OMe)₃ → Hf(OMe)₃* + C₅H₅*", "reacting_bonds": {"where_the_path's_search_began": "with only the ligand brought to a Ru atom bonded to four O", "bonds_to_break": ["Hf133–C134", "Hf133–C135", "Hf133–C136", "Hf133–C137", "Hf133–C138"], "pairs_that_the_search_drew_together": ["C134–Ru76"]}, "outcome": "Two saddles were found on the path. The product has a lower form, which a learned potential found and DFT relaxed, and the way to it wasn't calculated. The reaction energy is that form's.", "doubts": ["Some of these results are doubtful; see the notes after them."], "values": [{"quantity": "barrier, from the bound molecule to the highest saddle", "eV": {"r²SCAN+rVV10": 1.61, "optB88-vdW": 1.59, "rev-vdW-DF2": 1.55, "RPBE": 2.31}, "agreement": "The slab's 3 methods with dispersion span 0.06 eV, or 4% of r²SCAN+rVV10's value."}, {"quantity": "energy of the highest saddle, from the reactants apart", "eV": {"r²SCAN+rVV10": -1.03, "optB88-vdW": -0.75, "rev-vdW-DF2": -0.43, "RPBE": 2.8}, "agreement": "The slab's 3 methods with dispersion agree on the sign, and span 0.60 eV, or 58% of r²SCAN+rVV10's value. RPBE, without dispersion, has the opposite sign to r²SCAN+rVV10."}, {"quantity": "reaction energy with all the products on the surface, from the reactants apart"}], "notes": ["In optB88-vdW the atoms' moments differ much from r²SCAN+rVV10's in the surface before the step, the path's start, saddle 1, intermediate 1, saddle 2, the path's end and the settled product.", "In rev-vdW-DF2 the atoms' moments differ much from r²SCAN+rVV10's in the surface before the step, the path's start, saddle 1, intermediate 1, saddle 2, the path's end and the settled product.", "In RPBE the atoms' moments differ much from r²SCAN+rVV10's in the surface before the step, the path's start, saddle 1, intermediate 1, saddle 2, the path's end and the settled product."], "states": [{"state": "saddle 2", "is": "a saddle", "energy_eV": -1.03, "lengths_Å": {"Hf133–C134": 3.18, "Hf133–C136": 4.03, "Hf133–C137": 4.44, "Hf133–C138": 3.97, "C134–Ru76": 2.26}, "imaginary_wavenumber_per_cm": 33, "bonded_neighbours_Å": {"Ru76": "O122 1.90, O101 1.95, O104 2.03, O95 2.17, C134 2.26, Ru65 2.73", "Hf133": "O155 1.90, O145 1.91, O150 2.07, O123 2.17, O116 2.20, C149 2.69", "C134": "H139 1.09, C138 1.45, C135 1.47, Ru76 2.26", "C135": "H140 1.08, C136 1.37, C134 1.47", "C136": "H141 1.08, C135 1.37, C137 1.44", "C137": "H142 1.08, C138 1.37, C136 1.44", "C138": "H143 1.08, C137 1.37, C134 1.45"}, "bader_charges_e": {"Ru76": 1.23, "Hf133": 2.64, "C134": -0.19, "C135": -0.07, "C136": -0.02, "C137": -0.03, "C138": -0.06, "sum over the atoms from the gas": 0.69}, "moments_muB": {"cell": -3.18, "Ru76": -0.64, "Hf133": 0.0, "C134": 0.0, "C135": 0.0, "C136": 0.0, "C137": 0.0, "C138": -0.01}, "work_function_eV": 4.93, "dipole_e_Å": 0.29, "other_bonds_since_the_reactants": "Ru109–O150, O116–Hf133, O123–Hf133 and Hf133–C149 formed"}, {"state": "the settled product", "bonded_neighbours_Å": {"Ru76": "O122 1.91, O101 1.95, O104 2.02, O95 2.18, C134 2.21, Ru65 2.74", "Hf133": "O150 1.92, O145 1.92, O155 1.96, O124 2.17, O116 2.25, O108 2.45", "C134": "H139 1.09, C138 1.45, C135 1.47, Ru76 2.21", "C135": "H140 1.08, C136 1.36, C134 1.47", "C136": "H141 1.08, C135 1.36, C137 1.44", "C137": "H142 1.08, C138 1.37, C136 1.44", "C138": "H143 1.08, C137 1.37, C134 1.45"}, "bader_charges_e": {"Ru76": 1.24, "Hf133": 2.68, "C134": -0.15, "C135": -0.01, "C136": -0.02, "C137": -0.04, "C138": -0.08}, "moments_muB": {"cell": -1.57, "Ru76": -0.64, "Hf133": 0.0, "C134": 0.0, "C135": 0.0, "C136": 0.0, "C137": 0.01, "C138": 0.01}, "work_function_eV": 5.53, "dipole_e_Å": -0.23}], "notes_on_the_results": {"doubts": ["Another proposed path, which might be lower, came to nothing in DFT. It reacted in another way first."]}}, {"sort": "scission of its Hf–OMe bond", "equation": "HfCp(OMe)₃ → Hf(C₅H₅)(OMe)₂* + OMe*", "reacting_bonds": {"where_the_path's_search_began": "with the molecule's Hf brought to an O atom bonded to three Ru, and its O to a Ru atom bonded to four O", "bonds_to_break": ["Hf133–O150"], "pairs_that_the_search_drew_together": ["Hf133–O101", "O150–Ru76"]}, "outcome": "One saddle was found on the path. The product has a lower form, which a learned potential found and DFT relaxed, and the way to it wasn't calculated. The reaction energy is that form's.", "doubts": ["Some of these results are doubtful; see the notes after them."], "values": [{"quantity": "barrier, from the bound molecule to the highest saddle", "eV": {"optB88-vdW": 1.56, "rev-vdW-DF2": 1.53, "RPBE": 1.61}}, {"quantity": "energy of the highest saddle, from the reactants apart", "eV": {"optB88-vdW": -0.77, "rev-vdW-DF2": -0.45, "RPBE": 2.1}}, {"quantity": "reaction energy with all the products on the surface, from the reactants apart"}], "notes": ["In optB88-vdW the atoms' moments differ much from r²SCAN+rVV10's in the surface before the step, the path's start, the saddle, the path's end and the settled product.", "In rev-vdW-DF2 the atoms' moments differ much from r²SCAN+rVV10's in the surface before the step, the path's start, the saddle, the path's end and the settled product.", "In RPBE the atoms' moments differ much from r²SCAN+rVV10's in the surface before the step, the path's start, the saddle, the path's end and the settled product."], "states": [{"state": "the saddle", "is": "a saddle", "lengths_Å": {"Hf133–O150": 3.52, "Hf133–O101": 2.24, "O150–Ru76": 1.95}, "imaginary_wavenumber_per_cm": 35, "bonded_neighbours_Å": {"Ru76": "O122 1.95, O150 1.95, O101 2.00, O104 2.01, O95 2.13, Ru65 2.69", "O101": "Ru97 1.99, Ru76 2.00, Ru106 2.13, Hf133 2.24", "Hf133": "O145 1.90, O155 2.00, O101 2.24, O99 2.59, O122 2.71, C136 2.50, C137 2.51, C135 2.51, C138 2.54, C134 2.54", "O150": "C149 1.38, Ru76 1.95"}, "bader_charges_e": {"Ru76": 1.35, "O101": -1.0, "Hf133": 2.52, "O150": -0.99, "sum over the atoms from the gas": 0.44}, "moments_muB": {"cell": -3.69, "Ru76": -0.4, "O101": 0.0, "Hf133": -0.01, "O150": -0.04}, "work_function_eV": 5.0, "dipole_e_Å": 0.23, "other_bonds_since_the_reactants": "O99–Hf133 and O122–Hf133 formed"}, {"state": "the settled product", "bonded_neighbours_Å": {"Ru76": "O122 1.91, O150 1.93, O104 2.02, O101 2.03, O95 2.13, Ru65 2.73", "O101": "Ru97 2.00, Ru76 2.03, Ru106 2.15, Hf133 2.36", "Hf133": "O145 1.91, O155 1.99, O80 2.29, O101 2.36, O99 2.69, C137 2.50, C138 2.51, C135 2.51, C136 2.51, C134 2.52", "O150": "C149 1.39, Ru76 1.93"}, "bader_charges_e": {"Ru76": 1.43, "O101": -1.0, "Hf133": 2.52, "O150": -0.95}, "moments_muB": {"cell": -4.6, "Ru76": -0.68, "O101": 0.0, "Hf133": 0.0, "O150": -0.09}, "work_function_eV": 4.99, "dipole_e_Å": 0.24}], "notes_on_the_results": {"doubts": ["At the saddle none of the step's own bonds is clearly forming or breaking: each is either well beyond a bond's length or little changed by the unstable mode, in which Hf133 moves most. So it's either a very loose saddle or that of another motion on the way, such as a group's turning. Values that rest on it are this path's, and a better path may lie lower."]}}, {"sort": "exchange of its C₅H₅ with the face's O–H", "equation": "O–H* + HfCp(OMe)₃ → O–Hf(OMe)₃* + CpH", "reacting_bonds": {"where_the_path's_search_began": "at an O atom bonded to two Ru, with the proton of a neighbour, an OH bonded to two Ru", "bonds_to_form": ["H131–C134", "Hf133–O111"], "bonds_to_break": ["O130–H131"], "bonds_free_to_break_or_stay": ["Hf133–C134", "Hf133–C135", "Hf133–C136", "Hf133–C137", "Hf133–C138"]}, "outcome": "One saddle was found on the path. The product has a lower form, which a learned potential found and DFT relaxed, and the way to it wasn't calculated.", "doubts": ["Some of these results are doubtful; see the notes after them."], "values": [{"quantity": "barrier, from the bound molecule to the highest saddle", "eV": {"r²SCAN+rVV10": 1.55, "optB88-vdW": 1.34, "rev-vdW-DF2": 1.37, "RPBE": 1.23}, "agreement": "The slab's 3 methods with dispersion span 0.21 eV, or 14% of r²SCAN+rVV10's value."}, {"quantity": "energy of the highest saddle, from the reactants apart", "eV": {"r²SCAN+rVV10": -1.09, "optB88-vdW": -1.0, "rev-vdW-DF2": -0.61, "RPBE": 1.71}, "agreement": "The slab's 3 methods with dispersion agree on the sign, and span 0.48 eV, or 44% of r²SCAN+rVV10's value. RPBE, without dispersion, has the opposite sign to r²SCAN+rVV10."}, {"quantity": "reaction energy with all the products on the surface, from the reactants apart"}, {"quantity": "reaction energy with the by-product in the gas, from the reactants apart", "eV": {"r²SCAN+rVV10": -0.32, "optB88-vdW": -0.25, "rev-vdW-DF2": 0.0, "RPBE": 0.97}, "agreement": "The slab's 3 methods with dispersion span 0.32 eV, or 100% of r²SCAN+rVV10's value. RPBE, without dispersion, has the opposite sign to r²SCAN+rVV10."}, {"quantity": "the same, with the product in its settled form", "eV": {"r²SCAN+rVV10": -0.51, "optB88-vdW": -0.5, "rev-vdW-DF2": -0.23, "RPBE": 0.74}, "agreement": "The slab's 3 methods with dispersion agree on the sign, and span 0.28 eV, or 55% of r²SCAN+rVV10's value. RPBE, without dispersion, has the opposite sign to r²SCAN+rVV10."}, {"quantity": "desorption energy of the by-product, which includes the surface's relaxation afterwards, with no barrier searched for"}], "notes": ["In optB88-vdW the atoms' moments differ much from r²SCAN+rVV10's in the surface before the step, the path's start, the saddle, the path's end, the surface after the step and the settled product.", "In rev-vdW-DF2 the atoms' moments differ much from r²SCAN+rVV10's in the surface before the step, the path's start, the saddle, the path's end, the surface after the step and the settled product.", "In RPBE the atoms' moments differ much from r²SCAN+rVV10's in the surface before the step, the path's start, the saddle, the path's end, the surface after the step and the settled product."], "states": [{"state": "the saddle", "is": "a saddle", "energy_eV": -1.09, "lengths_Å": {"H131–C134": 1.2, "Hf133–O111": 1.96, "O130–H131": 1.44, "Hf133–C134": 3.01, "Hf133–C135": 2.8, "Hf133–C136": 2.59, "Hf133–C137": 2.66, "Hf133–C138": 2.92}, "angles_deg": {"O130–H131–C134": 174, "Hf133–C134–H131": 74, "C134–Hf133–O111": 83, "C135–Hf133–O111": 111, "C136–Hf133–O111": 125, "C137–Hf133–O111": 99, "C138–Hf133–O111": 76}, "imaginary_wavenumber_per_cm": 283, "bonded_neighbours_Å": {"O111": "Hf133 1.96, Ru91 2.08, Ru118 2.08", "O130": "Ru118 1.89, Ru94 1.99", "H131": "C134 1.20", "Hf133": "O145 1.92, O111 1.96, O150 2.09, O155 2.10, C136 2.59, C137 2.66, C135 2.80", "C134": "H139 1.10, H131 1.20, C135 1.47, C138 1.47", "C135": "H140 1.08, C136 1.37, C134 1.47, Hf133 2.80", "C136": "H141 1.08, C135 1.37, C137 1.46, Hf133 2.59", "C137": "H142 1.08, C138 1.37, C136 1.46, Hf133 2.66", "C138": "H143 1.08, C137 1.37, C134 1.47"}, "bader_charges_e": {"O111": -1.06, "H131": 0.33, "Hf133": 2.55, "C134": -0.18, "C135": -0.1, "C136": -0.17, "C137": -0.12, "C138": -0.07}, "moments_muB": {"cell": -6.03, "O111": -0.02, "O130": 0.01, "H131": 0.0, "Hf133": 0.0, "C134": 0.0, "C135": 0.0, "C136": 0.0, "C137": 0.0, "C138": 0.0}, "work_function_eV": 4.1, "dipole_e_Å": 1.02, "other_bonds_since_the_reactants": "Ru91–O150, O108–Ru121 and Ru118–O155 formed, and O87–Ru121 parted"}, {"state": "the path's end", "is": "a minimum", "lengths_Å": {"H131–C134": 1.09, "Hf133–O111": 1.94, "O130–H131": 2.17, "Hf133–C134": 3.42, "Hf133–C135": 3.08, "Hf133–C136": 2.68, "Hf133–C137": 2.71, "Hf133–C138": 3.12}, "bonded_neighbours_Å": {"O111": "Hf133 1.94, Ru118 2.08, Ru91 2.09", "O130": "Ru118 1.86, Ru94 1.94", "H131": "C134 1.09", "Hf133": "O145 1.92, O111 1.94, O150 2.05, O155 2.09, C136 2.68, C137 2.71", "C134": "H131 1.09, H139 1.10, C135 1.49, C138 1.49", "C135": "H140 1.08, C136 1.36, C134 1.49", "C136": "H141 1.08, C135 1.36, C137 1.47, Hf133 2.68", "C137": "H142 1.08, C138 1.36, C136 1.47, Hf133 2.71", "C138": "H143 1.08, C137 1.36, C134 1.49"}, "bader_charges_e": {"O111": -1.06, "O130": -0.82, "H131": 0.13, "Hf133": 2.53, "C134": -0.01, "C135": -0.07, "C136": -0.16, "C137": -0.14, "C138": -0.03}, "moments_muB": {"cell": -5.78, "O111": -0.02, "O130": 0.03, "H131": 0.0, "Hf133": 0.0, "C134": 0.0, "C135": 0.0, "C136": 0.0, "C137": 0.0, "C138": 0.0}, "work_function_eV": 3.88, "dipole_e_Å": 1.21, "other_bonds_since_the_reactants": "Ru91–O150, O108–Ru121 and Ru118–O155 formed, and O87–Ru121 parted"}, {"state": "the surface after the step", "is": "a minimum", "lengths_Å": {"Hf133–O111": 1.93}, "bonded_neighbours_Å": {"O111": "Hf133 1.93, Ru118 2.08, Ru91 2.09", "O130": "Ru118 1.84, Ru94 1.95", "Hf133": "O145 1.90, O111 1.93, O150 1.99, O155 2.00"}, "bader_charges_e": {"O111": -1.08, "O130": -0.8, "Hf133": 2.54}, "moments_muB": {"cell": -5.7, "O111": -0.03, "O130": -0.07, "Hf133": -0.01}, "work_function_eV": 4.32, "cell's_moment_by_method_muB": {"r²SCAN+rVV10": 5.7, "rev-vdW-DF2": 0.8, "RPBE": 1.9}, "dipole_e_Å": 0.82, "other_bonds_since_the_reactants": "Ru91–O150, O108–Ru121 and Ru118–O155 formed, and O87–Ru121 parted"}, {"state": "the settled product", "bonded_neighbours_Å": {"O111": "Hf133 1.97, Ru118 2.01, Ru91 2.08", "O130": "Ru118 1.86, Ru94 1.94", "Hf133": "O145 1.91, O111 1.97, O150 2.05, O155 2.12, O81 2.12"}, "bader_charges_e": {"O111": -1.07, "O130": -0.79, "Hf133": 2.61}, "moments_muB": {"cell": -5.96, "O111": -0.04, "O130": -0.09, "Hf133": -0.02}, "work_function_eV": 4.5, "dipole_e_Å": 0.67}], "notes_on_the_results": {"doubts": ["By the surface after the step, O87–Ru121 parted too. The energies include that."]}}], "other_sorts_that_were_searched": [{"sort": "scission of one of its C–H bonds", "equation": "HfCp(OMe)₃ → C₈H₁₃HfO₃* + H*, by C–H scission", "outcome": "The potential ranked it behind those above, so DFT didn't follow it."}], "rates": {"about": "Rates are by transition-state theory, from each named method's energies on r²SCAN+rVV10's structures, with a value for each temperature. The spread is the range of the methods' logarithms. rev-vdW-DF2 and optB88-vdW are close kin, so their agreement shows little. Gases are ideal, with their translation, rigid rotation, symmetry number and spin. Calculated vibrations are r²SCAN+rVV10's harmonic ones, of the whole molecule and of the surface's light atoms that it engages. A small imaginary one counts as real, and any under 50 cm⁻¹ is raised to that. Estimated vibrations come from a rule of ours, which turns a gas's rigid motions into soft vibrations and is fitted to calculated ones, so their prefactors are only typical ones. On 919 calculated states, most of them outside that fit, it misses the free energy's thermal part by 12% on average (about 13-fold in a rate at 280 °C), and by far more with bulky ligands, so it's shifted to match a like calculated state where there is one. Every site is taken to cover 0.2 nm², to match the calculated one, to ignore its neighbours and to trap each molecule that strikes it while it's empty. Desorption follows from that by detailed balance. “At once” marks a constant over kT/h, about 10¹³ s⁻¹, where this theory fails and no spread is given. A reaction's rate is how fast an unreacted site is converted for good, if that were its only reaction. A product can fall back until its by-product leaves, or until a further step uses it up, which is assumed to take a second. Only the time that a site spends unreacted is counted, so a rate can exceed that step's. The rate includes the wait for a molecule, so it can't exceed the collisions, and methods that all reach that limit may still differ on the barrier. Tunnelling, other conformers and a weakly bound molecule's free gliding are left out, so the spread isn't the whole error. These are single steps on an ideal face, and not rates of growth.", "celsius": [150, 250, 350, 450], "gas_pressure_Pa": 10, "log10_collisions_with_a_site_per_second": [4.1, 4.1, 4.1, 4.0], "the_whole_molecule": {"vibrations": "calculated", "entropy_of_adsorption_J_per_mol_K_at_250_C_and_1_bar": -292, "desorption": {"log10_prefactor_per_second_at_250_C": 23.1, "log10_rate_constant_per_second": {"r²SCAN+rVV10": [-7.1, -1.3, 2.6, 5.4], "rev-vdW-DF2": [0.8, 5.1, 7.9, 10.0], "optB88-vdW": [-3.4, 1.7, 5.1, 7.6], "spread": [7.9, 6.4, 5.3, 4.6]}}, "log10_share_of_sites_taken_if_it_did_not_react": {"r²SCAN+rVV10": [0.0, 0.0, 0.0, -1.4], "rev-vdW-DF2": [0.0, -1.0, -3.9, -6.0], "optB88-vdW": [0.0, 0.0, -1.1, -3.5], "spread": [0.0, 1.0, 3.9, 4.6]}}, "reactions": [{"equation": "O–H* + HfCp(OMe)₃ → O–Hf(C₅H₅)(OMe)₂* + MeOH (path 1 of 2)", "vibrations": "calculated", "over_its_transition_state_from_the_bound_molecule": {"log10_prefactor_per_second_at_250_C": 12.5, "log10_rate_constant_per_second": {"r²SCAN+rVV10": [11.7, 11.9, 12.0, 12.0], "rev-vdW-DF2": [11.5, 11.7, 11.8, 11.9], "optB88-vdW": [11.2, 11.4, 11.6, 11.7], "spread": [0.5, 0.5, 0.4, 0.3]}}, "log10_reverse_rate_constant_per_second": {"r²SCAN+rVV10": ["at once", "at once", "at once", "at once"], "rev-vdW-DF2": ["at once", "at once", "at once", "at once"], "optB88-vdW": ["at once", "at once", "at once", 13.1]}, "desorption_of_its_by_product": {"log10_prefactor_per_second_at_250_C": 17.5, "log10_rate_constant_per_second": {"r²SCAN+rVV10": [2.1, 5.1, 7.1, 8.5], "rev-vdW-DF2": [4.4, 8.6, 9.8], "optB88-vdW": [3.6, 6.2, 8.0, 9.3]}}, "log10_chance_that_a_colliding_molecule_reacts_before_it_leaves": {"r²SCAN+rVV10": [0.0, 0.0, 0.0, 0.0], "rev-vdW-DF2": [0.0, -0.2, -0.9, -1.5], "optB88-vdW": [0.0, 0.0, 0.0, -0.2], "spread": [0.0, 0.2, 0.9, 1.5]}, "log10_rate_per_site_per_second_if_it_were_the_only_reaction": {"r²SCAN+rVV10": [0.5, 3.5, 4.1, 4.0], "rev-vdW-DF2": [2.4, 3.9, 2.5], "optB88-vdW": [1.4, 3.9, 4.0, 3.9]}}, {"equation": "O–H* + HfCp(OMe)₃ → O–Hf(C₅H₅)(OMe)₂* + MeOH (path 2 of 2)", "note": "No barrier was found on the path to its product.", "vibrations": "calculated and estimated", "log10_rate_per_site_per_second_if_it_were_the_only_reaction": {"r²SCAN+rVV10": [-4.6, -0.4, 2.3, 2.9], "rev-vdW-DF2": [-0.4, 2.0, 1.4, 0.9], "optB88-vdW": [-1.2, 2.3, 3.5, 2.8], "spread": [4.2, 2.7, 2.1, 2.0]}}, {"equation": "HfCp(OMe)₃ → Hf(OMe)₃* + C₅H₅*", "note": "By r²SCAN+rVV10 at 350 °C its product mostly falls back, so its rate rests on the assumed further step, and would be higher if that is quicker.", "vibrations": "calculated and estimated", "over_its_transition_state_from_the_bound_molecule": {"log10_prefactor_per_second_at_250_C": 12.5, "log10_rate_constant_per_second": {"r²SCAN+rVV10": [-6.3, -2.7, -0.2, 1.5], "rev-vdW-DF2": [-5.5, -2.1, 0.2, 1.9], "optB88-vdW": [-5.9, -2.4, 0.0, 1.7], "spread": [0.8, 0.6, 0.4, 0.4]}}, "log10_rate_per_site_per_second_if_it_were_the_only_reaction": {"r²SCAN+rVV10": [-6.3, -3.1, -2.6, -3.7], "rev-vdW-DF2": [-5.5, -3.1, -4.2, -6.2], "optB88-vdW": [-5.9, -2.4, -1.4, -3.7], "spread": [0.8, 2.8, 2.5]}}, {"equation": "HfCp(OMe)₃ → Hf(C₅H₅)(OMe)₂* + OMe*", "note": "By r²SCAN+rVV10 at 150 °C its product mostly falls back, so its rate rests on the assumed further step, and would be higher if that is quicker.", "vibrations": "calculated and estimated", "over_its_transition_state_from_the_bound_molecule": {"log10_prefactor_per_second_at_250_C": 12.5, "log10_rate_constant_per_second": {"rev-vdW-DF2": [-5.3, -1.9, 0.4, 2.1], "optB88-vdW": [-5.6, -2.2, 0.2, 1.9]}}, "log10_rate_per_site_per_second_if_it_were_the_only_reaction": {"r²SCAN+rVV10": [-12.7, -10.4, -8.8, -9.1], "rev-vdW-DF2": [-11.9, -10.7, -12.1, -13.2], "optB88-vdW": [-12.1, -9.9, -9.5, -10.9], "spread": [0.8, 0.8, 3.3, 4.1]}}, {"equation": "O–H* + HfCp(OMe)₃ → O–Hf(OMe)₃* + CpH", "vibrations": "calculated and estimated", "over_its_transition_state_from_the_bound_molecule": {"log10_prefactor_per_second_at_250_C": 12.5, "log10_rate_constant_per_second": {"r²SCAN+rVV10": [-4.9, -1.6, 2.3], "rev-vdW-DF2": [-2.8, 0.2, 2.1, 3.6], "optB88-vdW": [-2.3, 0.5, 2.4, 3.8]}}, "log10_rate_per_site_per_second_if_it_were_the_only_reaction": {"r²SCAN+rVV10": [-6.4, -1.8, 0.9], "rev-vdW-DF2": [-2.9, -0.9, -1.8, -2.4], "optB88-vdW": [-3.6, 0.4, 1.3, 0.3]}}]}, "notes_on_the_results": {"doubts": ["This is one patch of 1.6 nm², whose sites differ from each other and from other patches', and it has many forms of much the same energy. Its thickness and oxygen content were set, and not calculated. In r²SCAN+rVV10 some of its Ru have weak moments, which weren't checked against a measurement.", "The face has rearranged under the bound molecule, in that 2 of its Ru–O bonds parted. The binding includes that, and no barrier to it was searched for.", "In r²SCAN+rVV10 the sizes of the face's moments grow by 4 μB in all under the bound molecule, and the binding includes that change."]}, "run_times": ["placing of the adsorbate's starts, by geometry alone: 8 s on 4 vCPUs (Intel Xeon).", "relaxations with a learned potential, and not DFT, 2 runs (158 atoms): 2 to 88 s each on one shared H100.", "anneals by molecular dynamics, and relaxations with a learned potential, and not DFT, 6 runs (147 to 158 atoms): 35 to 75 s each on one shared H100.", "search for poses with the learned potential PET-MAD-S 1.6.0 and D3 (158 atoms): 1,897 s on 16 vCPUs (AMD EPYC).", "search for poses with the learned potential PET-OMat-S 1.0.0 and D3 (158 atoms): 1,626 s on 16 vCPUs (AMD EPYC).", "a run of the DFT code that needed more memory, 76 runs (132 to 158 atoms): 1,091 to 6,108 s each on 16 vCPUs (AMD EPYC, Intel Xeon).", "r²SCAN+rVV10 relaxation, with the learned potential PET-MAD choosing the steps, 15 runs (132 to 158 atoms): 624 to 8,148 s each on 32 vCPUs (AMD EPYC, Intel Xeon).", "r²SCAN+rVV10 single point, with a search for lower electronic states, 34 runs (132 to 158 atoms): 930 to 6,419 s each on 16 vCPUs (AMD EPYC, Intel Xeon).", "r²SCAN+rVV10 relaxation of a molecule in the DFT code, with the learned potential PET-MAD choosing the steps (26 atoms): 70 s on 16 vCPUs (AMD EPYC).", "r²SCAN+rVV10 single point of a molecule in the DFT code, with a search for lower electronic states (26 atoms): 55 s on 16 vCPUs (AMD EPYC).", "r²SCAN+rVV10 relaxation, with the learned potential PET-MAD choosing the steps, 7 runs (158 atoms): 86 to 169 s each on one H100.", "search for the step's paths with the learned potential PET-MAD and D3(BJ), 5 runs (158 atoms): 4,583 to 6,757 s each on 32 vCPUs (AMD EPYC).", "r²SCAN+rVV10 search for saddles and their ends in the DFT code, with the learned potential PET-MAD choosing the steps, 2 runs (158 atoms): 216 to 437 s each on one H100.", "r²SCAN+rVV10 search for saddles and their ends in the DFT code, with the learned potential PET-MAD choosing the steps, 11 runs (158 atoms): 3,369 to 45,569 s each on 32 vCPUs (AMD EPYC, Intel Xeon).", "r²SCAN+rVV10 relaxation of a molecule in the DFT code, with the learned potential PET-MAD choosing the steps, 3 runs (6 to 11 atoms): 20 to 65 s each on 8 vCPUs (AMD EPYC, Intel Xeon).", "r²SCAN+rVV10 single point of a molecule in the DFT code, with a search for lower electronic states, 3 runs (6 to 11 atoms): 16 to 122 s each on 8 vCPUs (AMD EPYC, Intel Xeon).", "rev-vdW-DF2 single point, with a search for lower electronic states, 6 runs (132 to 158 atoms): 558 to 3,349 s each on 16 vCPUs (AMD EPYC, Intel Xeon).", "optB88-vdW single point, with a search for lower electronic states, 6 runs (132 to 158 atoms): 696 to 1,590 s each on 16 vCPUs (AMD EPYC, Intel Xeon).", "RPBE single point, with a search for lower electronic states, 6 runs (132 to 158 atoms): 700 to 1,829 s each on 16 vCPUs (AMD EPYC, Intel Xeon).", "rev-vdW-DF2 single point of a molecule in the DFT code, with a search for lower electronic states (26 atoms): 46 s on 16 vCPUs (AMD EPYC).", "optB88-vdW single point of a molecule in the DFT code, with a search for lower electronic states (26 atoms): 306 s on 16 vCPUs (Intel Xeon).", "RPBE single point of a molecule in the DFT code, with a search for lower electronic states (26 atoms): 16 s on 16 vCPUs (AMD EPYC).", "rev-vdW-DF2 single point of a molecule in the DFT code, with a search for lower electronic states, 3 runs (6 to 11 atoms): 32 to 48 s each on 8 vCPUs (Intel Xeon).", "optB88-vdW single point of a molecule in the DFT code, with a search for lower electronic states, 3 runs (6 to 11 atoms): 36 to 50 s each on 8 vCPUs (Intel Xeon).", "RPBE single point of a molecule in the DFT code, with a search for lower electronic states, 3 runs (6 to 11 atoms): 20 to 71 s each on 8 vCPUs (Intel Xeon).", "rev-vdW-DF2 single points on 2 structures in the DFT code, with a search for lower electronic states (158 atoms): 2,664 s on 16 vCPUs (Intel Xeon).", "optB88-vdW single points on 2 structures in the DFT code, with a search for lower electronic states (158 atoms): 1,593 s on 16 vCPUs (AMD EPYC).", "RPBE single points on 2 structures in the DFT code, with a search for lower electronic states (158 atoms): 3,823 s on 16 vCPUs (Intel Xeon).", "r²SCAN+rVV10 relaxation, with the learned potential PET-MAD choosing the steps (132 atoms): 2,583 s on 16 vCPUs (AMD EPYC).", "rev-vdW-DF2 single points on 4 structures in the DFT code, with a search for lower electronic states, 2 runs (158 atoms): 3,541 to 10,537 s each on 16 vCPUs (AMD EPYC, Intel Xeon).", "optB88-vdW single points on 4 structures in the DFT code, with a search for lower electronic states, 2 runs (158 atoms): 3,626 to 4,373 s each on 16 vCPUs (AMD EPYC).", "RPBE single points on 4 structures in the DFT code, with a search for lower electronic states, 2 runs (158 atoms): 3,279 to 9,604 s each on 16 vCPUs (AMD EPYC, Intel Xeon).", "rev-vdW-DF2 single points on 5 structures in the DFT code, with a search for lower electronic states (158 atoms): 8,909 s on 16 vCPUs (Intel Xeon).", "optB88-vdW single points on 5 structures in the DFT code, with a search for lower electronic states (158 atoms): 5,677 s on 16 vCPUs (Intel Xeon).", "RPBE single points on 5 structures in the DFT code, with a search for lower electronic states (158 atoms): 6,703 s on 16 vCPUs (Intel Xeon).", "rev-vdW-DF2 single points on 3 structures in the DFT code, with a search for lower electronic states (158 atoms): 2,199 s on 16 vCPUs (AMD EPYC).", "optB88-vdW single points on 3 structures in the DFT code, with a search for lower electronic states (158 atoms): 2,596 s on 16 vCPUs (Intel Xeon).", "RPBE single points on 3 structures in the DFT code, with a search for lower electronic states (158 atoms): 3,545 s on 16 vCPUs (Intel Xeon).", "r²SCAN+rVV10 force constants by finite differences in the DFT code, 44 runs (132 to 158 atoms): 1,111 to 3,699 s each on 32 vCPUs (AMD EPYC, Intel Xeon).", "r²SCAN+rVV10 force constants by finite differences in the DFT code (26 atoms): 1,096 s on 16 vCPUs (AMD EPYC).", "r²SCAN+rVV10 force constants by finite differences in the DFT code (6 atoms): 93 s on 8 vCPUs (AMD EPYC)."]}